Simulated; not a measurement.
{"formula": "ZrTi4Ru5", "space_group": "P4/mmm", "property": "Bader charges", "method": {"name": "r²SCAN, with Bader's analysis of the density", "program": "our DFT code", "known_error": "In our tests on over 100 crystals, our DFT code's and VASP's mean charges of an element differed by 0.01 e in the median, and by about 0.3 e at most, in perchlorates, where our DFT code's match a calculation with all the electrons."}, "notes": ["A Bader charge is not an oxidation state: in a salt it's usually smaller, and in an alloy it also counts how the atoms share the space.", "Our own script averages the atoms' charges, and gives any maximum of the density on a bond between two like atoms of a non-metal or metalloid to those atoms.", "Electrons between the atoms, as in an electride, count as an atom's unless the density has a maximum there."], "structure": {"cell": {"a": 3.103, "c": 15.573}, "sites": [["Zr", "1a", 0, 0, 0], ["Ti", "2g", 0, 0, 0.2061], ["Ti", "2g", 0, 0, 0.4021], ["Ru", "1d", 0.5, 0.5, 0.5], ["Ru", "2h", 0.5, 0.5, 0.1097], ["Ru", "2h", 0.5, 0.5, 0.3045]], "relaxed_in": "r²SCAN", "starting_structure": "a calculated one from the Alexandria database"}, "values": {"mean_charges_e": {"Zr": 1.5, "Ti": 1.45, "Ru": -1.46}, "mean_basin_volumes_Å3": {"Zr": 12.6, "Ti": 9.2, "Ru": 20.1}}, "ground_state": {"method": "r²SCAN", "program": "our DFT code", "energy_above_hull_meV_per_atom": 27, "magnetic_order": "none"}, "run_times": {"this_property": ["Our DFT code, r²SCAN single point with Bader charges (10 atoms, 576 k-points): 28 s on 4 vCPUs (AMD EPYC)."]}}